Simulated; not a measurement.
{"formula": "Sr2CoPdN", "space_group": "P4/mmm", "property": "band gap", "method": {"name": "HSE06, without phonons or spin–orbit coupling", "program": "dft", "known_error": "In our tests HSE06 left no gap in two magnets that are measured to have one of about 1 eV or more."}, "notes": ["The calculation keeps the crystal's symmetry, so it could miss a gap that needs orbitals or charges to order, or atoms to pair.", "The remaining notes are on the crystal's structure and ground state.", "r²SCAN can give a metal moments that are too large, or that the real one lacks, and can choose the wrong order."], "caution": "The crystal's structure or ground state is in some doubt; see the notes after the results.", "values": {"band_gap_eV": 0.0}, "structure": {"cell": {"a": 5.36, "c": 3.562}, "sites": [["Sr", "2e", 0, 0.5, 0.5], ["Co", "1a", 0, 0, 0], ["Pd", "1c", 0.5, 0.5, 0], ["N", "1b", 0, 0, 0.5]], "relaxed_in": "r²SCAN", "starting_structure": "a calculated one from the Alexandria database"}, "ground_state": {"method": "r²SCAN", "program": "dft", "energy_above_hull_meV_per_atom": 39, "band_gap_eV": 0.0, "magnetic_order": "antiferromagnetic"}, "notes_on_the_results": {"notes": ["The valence and conduction bands overlap, by at least 0.05 eV.", "The remaining notes are on the crystal's structure and ground state.", "The ground state's bands, in r²SCAN, touch or overlap only slightly, and that functional can close a real gap."]}, "run_times": {"this_property": ["HSE06 single point with band energies, 2 runs (10 atoms, 105 k-points, bands at 8 k-points, spin-polarised): 63 to 76 s each on 16 vCPUs (AMD EPYC).", "PBEsol+U single point, 2 runs (10 atoms, 3×3×3 k-mesh, spin-polarised): 9 to 11 s each on 4 vCPUs (AMD EPYC).", "PBEsol+U search for the lowest filling of the orbitals (10 atoms, 3×3×3 k-mesh, spin-polarised, light settings): 21 s on 4 vCPUs (AMD EPYC).", "Together these used 40 vCPU-minutes."]}}